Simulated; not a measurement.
{"property": "core-level binding energies and their shifts (XPS)", "surface": "Si(100)-(2×1), with one Cl on each dimer atom", "species": "InMe3 (trimethylindium), after a reaction on the surface. It is split into C2H6ClIn (with Cl from the slab, with no bond to the surface) and CH3 (bonded to the surface's Si). Within the adsorbate 1 In–C bond opened. Within the slab 1 Si–Cl bond opened.", "structure_from": "r²SCAN+rVV10 in our DFT code relaxed it, after a search with a learned potential. That search was for the whole adsorbate and met this product on the way, so other products may lie lower, and the barrier to it wasn't calculated. In that functional it lies at -1.43 eV from the clean slab and the free adsorbate.", "series": ["Core levels of the products of the adsorption of the compounds MMe3 on Si(100)-(2×1), with one Cl on each dimer atom, changing the central atom M", "Core levels of the products of the adsorption of InMe3 on the Cl-ended (100) faces of Si and Ge, changing the share of Ge", "Core levels of the products of the adsorption of InMe3 on Si(100), changing how the surface is ended"], "slab": "The slab was cut from the bulk crystal, with 7 atomic layers and an H-capped back. The lowest 2 layers and their H are held. Here its cell has 56 Si, 25 H, 8 Cl, In and 3 C in all, on 1.18 nm², which makes 0.85 of the added species per nm².", "definition": "A binding energy is the energy that takes one electron out of that atom's core shell, with the other electrons relaxed and the nuclei held, as in the main line of an X-ray photoelectron spectrum (XPS). It counts from the clean face's vacuum level, with the substrate's own lines held where they are on the clean face, as spectra are aligned in practice. A measured spectrum counts from the sample's Fermi level, and so lies several eV lower, so it's the distances between the lines here, the substrate's included, that compare with one. A shift is this line less the other, so that a positive one is a higher binding energy. Its initial-state part is the change in the depth of the shell's Kohn–Sham level without a hole, and its final-state part is the rest, which is negative where the hole is better screened. Satellites, multiplets and vibrations are left out.", "method": "Plane-wave PAW DFT in VASP 6.6.1, in r²SCAN, HSE06 and PBEsol, all on that one structure, with a cutoff of 450 eV, real-space projectors, Gaussian smearing of 0.05 eV, a shifted 2×2 mesh, and the Coulomb kernel cut off across the vacuum. The PAW files are Si_GW, H, Cl_GW, In_d and C. Each energy is the difference of two self-consistent total energies, with and without the hole (ΔSCF). The hole is spherical and has no spin, and the rest of the core is frozen. The runs have no spin. The electron leaves the slab. Our own classical correction turns the thin slab, with a hole in every cell, into a thick solid with one hole. It treats the hole as a charge in a layered dielectric (after Komsa and Pasquarello, Phys. Rev. Lett. 110, 095505, 2013), whose permittivity is the slab's own answer to a field in r²SCAN. With a hole the bands' fillings are held, with few or no empty bands, so VASP's warnings of too few bands and of their order are expected. The energy is minimised until a step gains under 3 meV, or for at most 16 steps (twice, if those still gain over 30), in PBEsol from the ground state's orbitals, and then in each other functional from the last one's. That aims at the state which grows out of the ground state, though where the hole pulls an empty level down, electrons can drift into it. HSE06 took one point of that mesh, plus r²SCAN's change from there to the whole mesh. Charges are Bader's, from critic2, and count the hole's own. They're only a rough guide to a shift, since a hole makes its atom's basin swell, and the border between two atoms of one element moves easily. So a species' gain of Bader electrons overstates what the hole draws from the slab, most of all where its atom is bonded to the surface. A bond here is a distance within about 0.4 Å of the sum of two covalent radii.", "scale": "The calculation gives only differences, so each functional is made to match one measured line of each element, which no shift depends on: In 3d5/2 at 443.9 eV from the Fermi level in indium (as given by the X-Ray Data Booklet), with HSE06 made to match r²SCAN on InMe3 gas instead; C 1s at 290.84 eV in CH4 gas (as given by Wang and Chong, 2025); Si 2p3/2 at 107.1 eV in SiH4 gas (our estimate from the 107.3 eV that Ozaki et al., 2016 give for Si 2p, which we take for the doublet's centre); Cl 2p3/2 at 207.39 eV in HCl gas (as given by Beach, 1985). ", "known_errors": "Our lab check was on bare and ended faces of Si, Ge, diamond and SiC, small organic molecules on Si and Ge, and bare III–V faces. r²SCAN missed 31 measured shifts between two lines of one element in one sample by 0.12 eV on average, or 25% of their mean size (HSE06 by 0.12 eV and PBEsol by 0.14 eV), and by 0.6 at most, and had the right sign in 24 of the 25 of 0.2 eV or more. It missed 6 distances between lines of unlike elements by 0.17 eV on average, or 0.06% (HSE06 by 0.16 eV and PBEsol by 0.24 eV), and by 0.3 at most. In a change of those from one species or surface to another it missed by 0.23 eV, or 25% of the changes' mean size. That met our own marks. It had no case like this one, with such a species on this sort of substrate, so these values' errors may be larger. The scale of In is set in a metallic crystal, and carries over to other materials less well. On such scales r²SCAN's binding energies of gases were off from measurements by -0.1 to +0.1 eV for Sn, -1.2 to -0.3 eV for Ti, -1.1 to -0.3 eV for Cr, +0.3 to +0.4 eV for Fe and +0.2 to +0.9 eV for Co (at most 0.3%), and no other element was tested. A distance between such a line and another element's has that error too, and shifts between like compounds should be surer. On the molecules by which we chose the PAW files, r²SCAN's shifts differed on average from those of all-electron PySCF, whose whole core relaxes, by 0.04 eV for In (2%; 3 molecules; 0.08 eV in the final-state part alone), 0.05 eV for C (1%; 10 molecules; 0.03 eV in the final-state part alone), 0.18 eV for Si (7%; 6 molecules; 0.11 eV in the final-state part alone) and 0.09 eV for Cl (3%; 7 molecules; 0.03 eV in the final-state part alone). In tests on a few insulators and semiconductors, a line moved by 0.03 eV on average and 0.16 at most with the holes twice as far apart, at the same coverage (21 holes, in PBEsol); by 0.03 eV on average and 0.10 at most with a thicker slab (9 holes, in PBEsol); by 0.01 eV on average and 0.08 at most with a finer k-mesh (15 holes, in PBEsol); by 0.03 eV on average and 0.13 at most with a cutoff of 600 eV and exact projectors (9 holes, in r²SCAN). No shift of a surface species from a free molecule was checked against measurements, and such a one also has the error of the face's vacuum level. The lines are for this coverage, and include the field of the species in the other cells. In three PBEsol tests outside metals, a quarter of the coverage moved a line by 0.14 to 0.37 eV, or 14 to 27% of the species' change to the vacuum level. A line also depends on its structure: bonds 0.02 Å shorter moved one molecule's Hf 4f by 0.22 eV.", "substrate": {"about": "Its own lines are of a hole on one atom near the clean slab's middle, which is only 6 Å under its outermost atoms, moved by their initial-state shifts to the mean of that element's atoms there.", "binding_energy_eV": {"Si 2p3/2": {"r²SCAN": 104.93, "HSE06": 105.07, "PBEsol": 105.01}}, "standard_deviation_of_those_atoms'_levels_in_r²SCAN_eV": {"Si": 0.14}, "electronic_permittivity_in_the_slab's_middle_in_r²SCAN": 11.3, "change_of_the_vacuum_level_from_the_clean_face's_in_r²SCAN_eV": -0.26}, "lines": [{"line": "In 3d5/2", "atom": "In1", "which_is": "In in C2H6In, bonded to 2 C, and to Cl of the surface", "atoms_like_it_with_itself": 1, "bond_lengths_ang": {"C": [2.14, 2.14], "surface Cl": [2.4]}, "height_over_the_clean_face's_outermost_heavy_atom_ang": 2.9, "binding_energy_eV": {"r²SCAN": 450.4, "HSE06": 450.44, "PBEsol": 450.31}, "shifts": [{"from": "free InMe3's In bonded to 3 C", "eV": {"r²SCAN": -0.09, "HSE06": -0.06, "PBEsol": -0.19}, "initial-state_part_in_r²SCAN_eV": 1.08, "final-state_part_in_r²SCAN_eV": -1.17}], "in_r²SCAN": {"bader_charge_without_and_with_the_hole_e": [1.28, 1.66], "species'_gain_of_bader_electrons_with_the_hole": 0.27, "correction_for_the_hole's_images_already_included_eV": 3.44}}, {"line": "C 1s", "atom": "C2", "which_is": "C in CH3, bonded to 3 H, and to Si of the surface", "atoms_like_it_with_itself": 1, "bond_lengths_ang": {"H": [1.09, 1.09, 1.09], "surface Si": [1.88]}, "height_over_the_clean_face's_outermost_heavy_atom_ang": -0.1, "binding_energy_eV": {"r²SCAN": 289.41, "HSE06": 289.47, "PBEsol": 289.36}, "shifts": [{"from": "free InMe3's C bonded to 3 H and In", "eV": {"r²SCAN": 0.06, "HSE06": 0.08, "PBEsol": -0.11}, "initial-state_part_in_r²SCAN_eV": 1.71, "final-state_part_in_r²SCAN_eV": -1.65}], "in_r²SCAN": {"bader_charge_without_and_with_the_hole_e": [-0.82, -1.44], "species'_gain_of_bader_electrons_with_the_hole": 0.31, "correction_for_the_hole's_images_already_included_eV": 2.87}}, {"line": "C 1s", "atom": "C3", "which_is": "C in C2H6In, bonded to 3 H and In", "atoms_like_it_with_itself": 2, "bond_lengths_ang": {"H": [1.09, 1.09, 1.09], "In": [2.14]}, "height_over_the_clean_face's_outermost_heavy_atom_ang": 3.3, "binding_energy_eV": {"r²SCAN": 289.12, "HSE06": 289.18, "PBEsol": 289.2}, "shifts": [{"from": "free InMe3's C bonded to 3 H and In", "eV": {"r²SCAN": -0.23, "HSE06": -0.21, "PBEsol": -0.27}, "initial-state_part_in_r²SCAN_eV": 0.87, "final-state_part_in_r²SCAN_eV": -1.1}], "in_r²SCAN": {"bader_charge_without_and_with_the_hole_e": [-0.41, -1.21], "species'_gain_of_bader_electrons_with_the_hole": 0.18, "correction_for_the_hole's_images_already_included_eV": 3.52}}, {"line": "Si 2p3/2", "atom": "Si4", "which_is": "surface Si bonded to 3 Si, and to C of the species", "atoms_like_it_with_itself": 1, "bond_lengths_ang": {"Si": [2.36, 2.36, 2.41], "species C": [1.88]}, "height_over_the_clean_face's_outermost_heavy_atom_ang": -1.9, "binding_energy_eV": {"r²SCAN": 105.13, "HSE06": 105.27, "PBEsol": 105.17}, "shifts": [{"from": "the substrate's own line", "eV": {"r²SCAN": 0.2, "HSE06": 0.2, "PBEsol": 0.17}, "initial-state_part_in_r²SCAN_eV": -0.01, "final-state_part_in_r²SCAN_eV": 0.21}], "in_r²SCAN": {"bader_charge_without_and_with_the_hole_e": [0.93, -0.65], "correction_for_the_hole's_images_already_included_eV": 2.64}}, {"line": "Cl 2p3/2", "atom": "Cl5", "which_is": "surface Cl bonded to In of the species", "atoms_like_it_with_itself": 1, "bond_lengths_ang": {"species In": [2.4]}, "height_over_the_clean_face's_outermost_heavy_atom_ang": 2.6, "binding_energy_eV": {"r²SCAN": 203.23, "HSE06": 203.22, "PBEsol": 203.26}, "in_r²SCAN": {"bader_charge_without_and_with_the_hole_e": [-0.66, 0.07], "correction_for_the_hole's_images_already_included_eV": 3.42}}], "agreement_of_the_functionals": {"shifts_whose_sign_they_agree_on": 2, "shifts_whose_sign_they_disagree_on": 0, "other_shifts_within_0.1_eV_of_zero_in_one_or_more": 2, "their_mean_span": "0.11 eV, or 74% of the shifts' mean size"}, "clean_face's_top_atoms'_binding_energies_in_r²SCAN_eV": ["Cl bonded to Si, 0.0 Å deep: 204.56", "Si bonded to Cl and 3 Si, 1.9 Å deep: 105.80", "Si bonded to 4 Si, 3.2 Å deep: 104.85"], "structure": {"about": "In Å, with z along the outward normal. The atoms with lines are numbered, and the rest of the species and the slab's nearest atoms follow.", "cell_ang": [[10.872, 0.0, 0.0], [0.0, 10.872, 0.0], [0.0, 0.0, 26.0]], "atoms": ["In1 0.00 0.00 0.00", "C2 0.44 -0.46 -2.99", "C3 0.89 -1.90 0.42", "Si4 0.85 -0.87 -4.78", "Cl5 -2.36 -0.33 -0.32", "C 0.41 2.09 -0.16", "H -0.29 2.64 0.47", "H 0.26 2.39 -1.19", "H 1.44 2.33 0.13", "H 0.78 -2.13 1.48", "H 1.95 -1.91 0.15", "H 0.36 -2.66 -0.16", "H 0.10 -1.38 -2.49", "H -0.35 0.29 -2.93", "H 1.35 -0.09 -2.50", "Si 1.77 0.91 -6.03", "Si -0.93 -1.79 -6.03", "Si 2.55 -2.57 -4.83", "Cl -2.38 2.33 -2.88", "Cl 3.04 2.32 -2.88", "Cl -2.32 -3.05 -2.88", "Cl 0.34 -5.79 -2.87", "Cl 3.03 -3.06 -2.87", "Si 0.35 -3.09 -7.51", "Si 3.07 -0.37 -7.51"]}, "run_times": ["the ground state of a slab in VASP, in PBEsol and then r²SCAN, with its answer to a field (93 atoms): 561 s on 16 vCPUs (AMD EPYC).", "the ground state of a slab in VASP, in PBEsol and then r²SCAN and then HSE06 (93 atoms): 679 s on 16 vCPUs (AMD EPYC).", "a core hole of a slab in VASP, in PBEsol and then r²SCAN, 5 runs (93 atoms): 290 to 324 s each on 16 vCPUs (AMD EPYC, Intel Xeon).", "a core hole of a slab in VASP, in PBEsol and then r²SCAN and then HSE06, 5 runs (93 atoms): 376 to 680 s each on 16 vCPUs (AMD EPYC, Intel Xeon)."]}